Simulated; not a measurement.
{"formula": "Si2(CN2)N2", "space_group": "Aea2", "property": "band gap under pressure", "method": {"name": "r²SCAN, from cells of slightly less and more volume with the shape and atoms relaxed, at 0 K", "program": "dft", "known_error": "In our tests of r²SCAN on nine mostly stiff crystals without moments, the gap's dE/d ln V was on average 1.0 eV from the measured one and its dE/dP 7 meV per GPa, though a soft crystal's error per GPa can be many times that."}, "notes": ["The remaining notes are on the crystal's structure and ground state.", "The gap in r²SCAN is typically 20 to 30% too narrow, by our tests."], "caution": "Some of these results are doubtful; see the notes after them.", "structure": {"cell": {"a": 5.469, "b": 13.925, "c": 4.85}, "sites": [["Si", "8b", 0.0971, 0.2023, 0], ["C", "4a", 0, 0, 0.0488], ["N", "8b", 0.0289, 0.0856, 0.0552], ["N", "8b", 0.1257, 0.2281, 0.6544]], "relaxed_in": "r²SCAN", "starting_structure": "a calculated one from the Materials Project"}, "values": {"gap_slope_with_pressure_meV_per_GPa": 13.3, "gap_slope_with_log_volume_eV": -1.43, "least_direct_gap_slope_with_log_volume_eV": null, "hydrostatic_bulk_modulus_GPa": 108}, "ground_state": {"method": "r²SCAN", "program": "dft", "energy_above_hull_meV_per_atom": 85, "band_gap_eV": 4.93, "magnetic_order": "none"}, "notes_on_the_results": {"notes": ["With 2% less and more volume (steps of 0.02 in ln V), and the shape and atoms relaxed, the pressure changes by +2.01 and −2.31 GPa, which is a bulk modulus of 108 GPa. Each 1% of volume changes a by 0.53%, b by 0.04% and c by 0.43%.", "The r²SCAN gap changes by +28 meV when squeezed and by −29 meV when stretched, so dE/d ln V is −1.43 eV and dE/dP is 13.3 meV per GPa.", "The least direct gap changes by −5 meV when squeezed and by +24 meV when stretched. Those make no single slope. The squeezed side alone gives a dE/d ln V of 0.27 eV and the stretched side 1.21, and neither counts as a result.", "In this method a strain lowers the structure's energy, so it is mechanically unstable, and these results are for it with its symmetry kept."]}, "run_times": {"this_property": ["r²SCAN relaxation in a fixed cell, 6 runs (14 atoms, 200 k-points): from 13 s (4 steps) to 41 s (6 steps) on 16 vCPUs, summing to 3.0 min.", "r²SCAN single point with band energies, 3 runs (14 atoms, bands at 48 k-points): from 16 s to 18 s (both of those: 75 k-points) on 4 vCPUs (AMD EPYC), summing to 50 s.", "Together these used 51 vCPU-minutes."]}}